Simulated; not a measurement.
{"material": "amorphous SiO₂/largely crystalline HfO₂ with an oxide layer of 75% P and 25% Ta", "family": "dipole layers between amorphous silica and largely crystalline hafnia", "design": {"dopant": "Ta", "codopant": "P", "share": 75}, "added_cations_1e14_per_cm2": {"P": 5.44, "Ta": 1.81}, "method": "Learned potentials made this structure. NEP89 quenched the two films, and PET-MAD relaxed them, and then, with every mass set to 25 u, melted the middle of the stack at 5000 K, held it at 3200 K for 4.5 ps, cooled it to 1400 K in 9 ps and then to 100 K, and relaxed it. r²SCAN at 500 eV (PAW, Γ point, dipole correction) then relaxed it for up to 12 steps, towards 0.12 eV/Å. Atoms tagged 0 stayed where the potentials put them, and those tagged 2 moved as one body. The undoped stacks' and crystalline oxides' values were calculated beforehand in the DFT code, with the same PAW files. A threshold shift is the vacuum step of a blank, which is the same stack with a layer of HfO₂, less this stack's. In trials with P alone, no chain of bonds joined the silica to the hafnia in 3 of 16 cells. The shift of such a cell is that of two separate faces with the oxide between them, and not of a bonded gate stack.", "check_against_measurements": "This method missed its check: for six elements, differences between mean shifts were 0.32 V off, where 0.25 was allowed and predicting no change gives 0.44. That supports a large change's direction, and not its size. The other quantities are unchecked.", "limits": "There is no silicon channel, gate metal or fixed charge, and the layer was put at the interface by hand. The potentials have no explicit long-range electrostatics. PET-MAD's energies favour large dipoles more than r²SCAN's do, so it probably exaggerates differences between layers. The slab's free faces can set its gap. The melt's height is fixed by an assumed volume for each oxide, which the added thickness mostly repeats.", "note": "This is one small glass. Its step scatters from glass to glass by 0.6 to 1.2 V, depending on the layer, so only the mean of many is a prediction. A state's shares are as the DFT code divides it among the atoms, and another division would give other shares.", "zero_of_the_shifts": "The blank only adds HfO₂ to HfO₂, which should shift nothing, yet its vacuum step lies 0.26 ± 0.05 V from that of the stack with no layer, for an unknown cause. So the zero of these shifts is unsure by about that much, and those from the blank were mostly more negative than the measured ones.", "r2SCAN": {"vacuum_step_hafnia_less_silica_eV": 1.455, "slab_gap_eV": 2.311, "highest_filled_state_shares": {"O": 0.94, "Si": 0.0, "Hf": 0.05, "P": 0.0, "Ta": 0.01}, "lowest_empty_state_shares": {"O": 0.72, "Si": 0.27, "Hf": 0.0, "P": 0.01, "Ta": 0.0}, "threshold_shift_V": -3.361, "largest_force_left_eV_per_angstrom": 0.076, "dopants": {"P": {"effective_coordination_number": 3.83, "oxygen_bond_angstrom": 1.529, "share_of_its_oxygens_on_Si": 0.29, "share_of_its_oxygens_on_Hf": 0.52}, "Ta": {"effective_coordination_number": 4.45, "oxygen_bond_angstrom": 1.907, "share_of_its_oxygens_on_Si": 0.1, "share_of_its_oxygens_on_Hf": 0.9}}, "Si_O_Si_bridges": 44, "oxygens_on_one_Si": 8, "O_O_bonds": 0}, "structure_from_the_learned_potentials": {"cell_angstrom": [10.5, 10.5, 30.0], "elements": "O O O O O Si O Si O O O O Si O Si O Si O Si O O O O Si O Si Si Si O Si O O O Si O Si Si O Si Si O O Si O O Si O Si O O O O O O O Si Si O O O O Si O O O O O O Si O O Si O Hf O O O O Hf Hf O O Hf O O Hf O O Hf O Hf O O O O O Hf O Hf O O O O O O O Hf O O O Hf Hf Hf O O Hf O Hf Hf O O O Hf Hf Hf O O O O O O Hf Hf Hf O O Hf O O O O O O Hf O P O O O O P P O P Ta O O P O O O O O O P O O O O Ta O O", "tags": "0001011101010110011000000001011011100000001011011100110001011111101111011222212112112211212122221211222212212112211212122211112221121112111112121111111111111111111111111111", "positions_angstrom": [[1.98, 3.914, 7.798], [7.871, 2.614, 7.916], [5.545, 5.747, 6.42], [5.562, 8.314, 10.331], [4.013, 0.08, 5.84], [2.769, 4.294, 12.046], [4.015, 6.233, 9.707], [0.785, 6.208, 11.172], [9.98, 6.447, 5.038], [3.126, 8.755, 14.246], [4.756, 4.007, 8.188], [7.049, 0.198, 11.802], [0.583, 4.335, 8.528], [7.409, 9.83, 9.363], [7.347, 4.81, 11.01], [0.914, 9.46, 8.778], [7.845, 2.907, 6.301], [2.158, 5.767, 11.902], [2.324, 10.063, 9.26], [8.814, 4.104, 5.78], [8.344, 1.584, 5.466], [6.611, 7.559, 8.097], [1.002, 4.284, 5.384], [5.262, 9.753, 6.456], [1.362, 9.98, 6.264], [8.335, 0.04, 5.988], [10.143, 5.045, 5.879], [0.57, 9.425, 11.303], [5.351, 8.254, 5.833], [8.638, 5.631, 12.735], [5.79, 1.296, 13.732], [2.798, 0.661, 8.092], [0.748, 5.278, 9.84], [8.158, 0.091, 10.571], [9.28, 10.237, 14.146], [9.176, 7.733, 5.677], [5.084, 4.227, 6.618], [10.095, 8.07, 6.974], [2.203, 3.553, 6.21], [0.196, 9.522, 7.329], [6.27, 3.27, 6.05], [4.989, 9.603, 8.043], [9.406, 4.956, 15.416], [9.394, 0.018, 7.243], [8.517, 1.619, 10.239], [4.493, 4.661, 9.675], [2.123, 1.965, 5.905], [4.068, 7.71, 10.404], [9.523, 9.852, 11.024], [5.847, 4.576, 10.554], [6.756, 10.362, 6.327], [8.835, 9.25, 5.059], [5.292, 7.414, 13.848], [8.324, 4.268, 9.844], [10.26, 2.956, 8.7], [2.582, 0.539, 6.492], [6.294, 7.138, 6.55], [3.175, 8.72, 9.522], [7.734, 7.048, 5.869], [7.708, 6.342, 11.546], [7.928, 4.157, 12.416], [1.08, 2.998, 14.05], [10.312, 5.851, 16.382], [0.759, 7.834, 11.006], [1.748, 10.453, 10.762], [10.331, 5.324, 7.481], [3.433, 3.841, 10.636], [10.144, 5.768, 12.195], [8.738, 2.842, 9.218], [8.701, 5.948, 14.296], [3.7, 4.014, 5.802], [6.168, 8.865, 8.95], [7.968, 1.268, 18.995], [1.881, 7.297, 23.434], [5.378, 0.614, 24.962], [0.13, 0.927, 23.135], [5.378, 3.421, 24.9], [9.128, 1.967, 21.143], [8.882, 2.047, 23.429], [5.51, 1.38, 15.977], [8.097, 8.98, 16.066], [1.878, 0.614, 24.957], [3.738, 6.638, 17.378], [10.383, 4.96, 19.043], [5.382, 8.674, 24.908], [5.382, 7.298, 23.438], [5.356, 7.59, 21.403], [2.011, 9.904, 20.658], [3.632, 9.963, 24.533], [1.75, 4.689, 21.078], [0.132, 9.965, 24.531], [2.492, 5.463, 18.543], [3.63, 0.928, 23.142], [8.881, 5.862, 24.959], [5.376, 5.86, 24.961], [7.135, 8.706, 22.956], [2.667, 9.521, 16.452], [0.13, 6.18, 23.139], [6.612, 4.408, 17.26], [7.169, 8.105, 18.899], [1.879, 5.861, 24.955], [3.63, 6.181, 23.139], [1.877, 3.421, 24.894], [7.13, 6.182, 23.146], [2.037, 10.394, 18.035], [3.624, 3.451, 22.944], [0.128, 4.71, 24.524], [3.812, 7.425, 19.329], [0.13, 8.701, 22.953], [7.275, 4.464, 18.982], [0.09, 3.667, 20.704], [3.627, 4.711, 24.525], [5.379, 2.046, 23.432], [8.842, 4.565, 21.197], [3.708, 1.632, 19.314], [7.132, 9.964, 24.537], [8.932, 7.788, 21.265], [1.879, 2.046, 23.426], [7.078, 8.536, 20.822], [1.884, 8.672, 24.903], [8.879, 3.422, 24.898], [0.126, 3.452, 22.941], [6.394, 8.492, 17.234], [6.918, 4.149, 20.917], [0.278, 8.654, 20.772], [0.683, 2.449, 19.023], [7.129, 3.455, 22.946], [7.131, 0.932, 23.148], [8.882, 8.673, 24.911], [2.424, 3.166, 14.985], [4.945, 3.397, 15.33], [7.129, 4.712, 24.53], [3.278, 5.716, 20.622], [5.69, 1.238, 19.296], [2.032, 7.429, 21.306], [8.885, 0.615, 24.959], [3.738, 8.826, 20.789], [5.316, 9.939, 20.223], [6.052, 2.309, 20.9], [7.888, 10.338, 20.968], [1.638, 2.001, 21.317], [3.639, 8.704, 22.952], [10.091, 10.484, 19.903], [8.882, 7.3, 23.439], [3.611, 7.806, 11.96], [0.344, 10.423, 14.175], [1.581, 3.291, 12.536], [6.971, 9.601, 14.011], [0.6, 1.426, 13.987], [5.992, 10.468, 17.426], [8.782, 0.8, 20.185], [8.028, 10.12, 15.09], [3.439, 5.353, 15.652], [3.695, 4.108, 14.86], [1.895, 1.181, 19.592], [0.251, 7.701, 19.045], [8.208, 4.189, 16.139], [4.22, 8.282, 13.35], [5.75, 2.588, 17.593], [5.081, 4.985, 20.767], [5.799, 6.27, 17.108], [4.411, 8.487, 16.874], [0.855, 9.908, 15.453], [3.834, 4.357, 13.31], [6.135, 0.033, 13.031], [10.377, 3.882, 14.602], [0.77, 9.641, 12.938], [2.014, 7.525, 16.901], [3.804, 0.57, 15.8], [0.713, 6.2, 18.056], [4.909, 9.696, 12.68], [7.646, 0.972, 15.575]]}, "structure_after_r2SCAN": {"cell_angstrom": [10.5, 10.5, 30.0], "elements": "O O O O O Si O Si O O O O Si O Si O Si O Si O O O O Si O Si Si Si O Si O O O Si O Si Si O Si Si O O Si O O Si O Si O O O O O O O Si Si O O O O Si O O O O O O Si O O Si O Hf O O O O Hf Hf O O Hf O O Hf O O Hf O Hf O O O O O Hf O Hf O O O O O O O Hf O O O Hf Hf Hf O O Hf O Hf Hf O O O Hf Hf Hf O O O O O O Hf Hf Hf O O Hf O O O O O O Hf O P O O O O P P O P Ta O O P O O O O O O P O O O O Ta O O", "tags": "0001011101010110011000000001011011100000001011011100110001011111101111011222212112112211212122221211222212212112211212122211112221121112111112121111111111111111111111111111", "positions_angstrom": [[1.98, 3.914, 7.798], [7.871, 2.614, 7.916], [5.545, 5.747, 6.42], [5.544, 8.296, 10.302], [4.013, 0.08, 5.84], [2.836, 4.146, 12.07], [4.023, 6.187, 9.663], [0.857, 6.112, 11.215], [9.98, 6.447, 5.038], [3.279, 8.491, 14.234], [4.756, 4.007, 8.188], [7.143, 0.036, 11.787], [0.583, 4.335, 8.528], [7.467, 9.77, 9.346], [7.371, 4.762, 11.074], [0.914, 9.46, 8.778], [7.845, 2.907, 6.301], [2.22, 5.629, 11.944], [2.349, 10.019, 9.237], [8.814, 4.104, 5.78], [8.344, 1.584, 5.466], [6.611, 7.559, 8.097], [1.002, 4.284, 5.384], [5.262, 9.753, 6.456], [1.362, 9.98, 6.264], [8.335, 0.04, 5.988], [10.143, 5.045, 5.879], [0.664, 9.324, 11.312], [5.351, 8.254, 5.833], [8.71, 5.504, 12.798], [5.984, 1.075, 13.763], [2.798, 0.661, 8.092], [0.8, 5.24, 9.841], [8.241, 0.005, 10.57], [9.458, 9.895, 14.155], [9.176, 7.733, 5.677], [5.084, 4.227, 6.618], [10.095, 8.07, 6.974], [2.203, 3.553, 6.21], [0.196, 9.522, 7.329], [6.27, 3.27, 6.05], [4.989, 9.603, 8.043], [9.556, 4.741, 15.436], [9.394, 0.018, 7.243], [8.555, 1.539, 10.204], [4.519, 4.628, 9.692], [2.123, 1.965, 5.905], [4.052, 7.672, 10.329], [9.624, 9.793, 11.014], [5.881, 4.578, 10.554], [6.756, 10.362, 6.327], [8.835, 9.25, 5.059], [5.348, 7.099, 13.503], [8.328, 4.214, 9.882], [10.26, 2.956, 8.7], [2.582, 0.539, 6.492], [6.294, 7.138, 6.55], [3.169, 8.639, 9.382], [7.734, 7.048, 5.869], [7.772, 6.263, 11.635], [7.963, 4.054, 12.441], [1.164, 2.795, 14.019], [10.507, 5.562, 16.415], [0.817, 7.734, 10.991], [1.838, 10.364, 10.756], [10.331, 5.324, 7.481], [3.484, 3.765, 10.621], [10.197, 5.654, 12.198], [8.744, 2.806, 9.232], [8.836, 5.786, 14.359], [3.7, 4.014, 5.802], [6.181, 8.864, 8.952], [8.348, 0.784, 19.026], [2.293, 6.856, 23.453], [5.791, 0.173, 24.981], [0.543, 0.486, 23.154], [5.79, 2.98, 24.918], [9.521, 1.572, 21.147], [9.294, 1.606, 23.448], [5.717, 1.107, 16.024], [8.237, 8.615, 15.993], [2.291, 0.173, 24.976], [4.013, 6.344, 17.394], [10.735, 4.552, 19.048], [5.795, 8.233, 24.927], [5.794, 6.857, 23.457], [5.766, 7.18, 21.405], [2.426, 9.483, 20.666], [4.044, 9.521, 24.552], [2.162, 4.281, 21.066], [0.545, 9.523, 24.55], [2.809, 5.136, 18.538], [4.043, 0.487, 23.16], [9.294, 5.42, 24.978], [5.788, 5.419, 24.98], [7.547, 8.265, 22.975], [2.908, 9.179, 16.44], [0.543, 5.739, 23.158], [6.899, 4.116, 17.403], [7.555, 7.778, 18.904], [2.292, 5.419, 24.974], [4.043, 5.74, 23.158], [2.289, 2.98, 24.913], [7.542, 5.741, 23.165], [2.312, 10.009, 18.033], [4.036, 3.009, 22.963], [0.54, 4.269, 24.543], [4.197, 7.09, 19.319], [0.543, 8.26, 22.972], [7.72, 4.113, 19.038], [0.486, 3.263, 20.738], [4.039, 4.27, 24.544], [5.792, 1.605, 23.451], [9.263, 4.179, 21.244], [4.065, 1.168, 19.331], [7.544, 9.523, 24.556], [9.339, 7.35, 21.28], [2.292, 1.605, 23.445], [7.504, 8.129, 20.857], [2.296, 8.231, 24.922], [9.292, 2.981, 24.917], [0.538, 3.011, 22.96], [6.648, 8.176, 17.312], [7.334, 3.773, 20.985], [0.69, 8.248, 20.819], [1.043, 2.061, 19.046], [7.541, 3.014, 22.965], [7.543, 0.49, 23.167], [9.295, 8.232, 24.93], [2.499, 2.932, 14.954], [5.016, 3.034, 15.292], [7.541, 4.27, 24.549], [3.669, 5.332, 20.633], [6.047, 0.85, 19.324], [2.445, 7.023, 21.318], [9.298, 0.174, 24.978], [4.164, 8.446, 20.834], [5.758, 9.558, 20.273], [6.473, 1.935, 20.887], [8.389, 9.894, 21.047], [2.026, 1.572, 21.329], [4.052, 8.263, 22.971], [10.54, 10.109, 19.934], [9.294, 6.859, 23.458], [3.542, 7.818, 11.851], [0.498, 10.224, 14.192], [1.655, 3.11, 12.498], [7.13, 9.328, 13.948], [0.626, 1.24, 13.97], [6.256, 10.155, 17.441], [9.198, 0.38, 20.214], [8.18, 9.791, 15.068], [3.635, 5.077, 15.642], [3.816, 3.822, 14.856], [2.228, 0.765, 19.614], [0.602, 7.308, 19.084], [8.368, 3.928, 16.115], [4.297, 8.081, 13.236], [6.026, 2.302, 17.625], [5.481, 4.59, 20.714], [6.075, 5.964, 17.175], [4.681, 8.176, 16.82], [1.094, 9.742, 15.438], [3.927, 4.12, 13.295], [6.273, -0.185, 13.05], [10.47, 3.711, 14.514], [0.941, 9.494, 12.922], [2.281, 7.198, 16.884], [4.058, 0.24, 15.809], [1.01, 5.823, 18.074], [5.022, 9.526, 12.682], [7.834, 0.645, 15.559]]}, "run_times": ["melt and quench of 2 cells with the learned potential PET-MAD, 64 runs (172 atoms): 2,113 to 5,304 s each on 4 vCPUs (AMD EPYC, Intel Xeon).", "r²SCAN relaxation, 128 runs (172 atoms): 117 to 1,075 s each on 16 vCPUs (AMD EPYC, Intel Xeon).", "HSE06 single point, 4 runs (172 atoms): 440 to 732 s each on 16 vCPUs (AMD EPYC, Intel Xeon)."]}